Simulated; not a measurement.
{"formula": "Sr6BiSb2As", "space_group": "P2_1/c", "property": "orbital make-up of the electronic states", "method": {"name": "r²SCAN+rVV10, with Löwdin's projections of the states", "program": "our DFT code", "known_error": "In our tests on 61 crystals, our DFT code and VASP agreed within 0.05 eV on a centre and 1 point on a share nine times in ten, but another choice of orbitals often changes a share by 10 to 60% of itself, and typically moves a centre by 0.1 eV, or by 0.3 for an early metal's d and 0.7 for a metal's p."}, "notes": ["Our DFT code projects the states on free atoms' orbitals, made orthogonal by Löwdin's method, and our own script averages over energy, so counts and shares are approximate.", "A shell's centre is the mean energy of the middle 80% of its filled states, over all its element's atoms, and its marks are the means around their 10% and 90% points. Its count includes its share of the bonds, so a formally empty shell has one too.", "Energies are from the valence-band top, and states are counted down to −17 eV. A shell may have gaps between its marks, so its centre is a mean and needn't be a level. Weight in a distant band can pull a mark far out, and the centre too.", "The shares of the highest filled and the lowest empty state are means over any states that are degenerate with them. Those within 0.3 eV can differ, since a flatter band nearby can outweigh that state.", "The empty d shell of Sr is projected on for the shares, and not for the counts.", "The d shell of Sr is wide enough to take in part of the neighbours' states, so its weight in the filled states can be too high.", "These states are calculated without spin–orbit coupling, which would split Bi 6p and Sb 5p.", "The remaining notes are on the crystal's structure and ground state.", "Without spin–orbit coupling, the gap in r²SCAN+rVV10 of a compound of Pb, Bi or Po can be far wider than the real one, as it is in PbTe and Bi₂Te₃.", "With spin–orbit coupling a gap in r²SCAN+rVV10 is usually too narrow, so it needn't be nearer the real one than the gap without."], "caution": "Some of these results are doubtful; see the notes after them.", "values": {"filled_shells": {"Bi 6s": {"electrons_per_atom": 1.8, "centre_eV": -9.52, "lower_mark_eV": -9.6, "upper_mark_eV": -9.2}, "Bi 6p": {"electrons_per_atom": 5.0, "centre_eV": -0.82, "lower_mark_eV": -1.9, "upper_mark_eV": -0.2}, "Sb 5s": {"electrons_per_atom": 1.8, "centre_eV": -7.84, "lower_mark_eV": -7.9, "upper_mark_eV": -7.6}, "Sb 5p": {"electrons_per_atom": 4.9, "centre_eV": -0.94, "lower_mark_eV": -1.9, "upper_mark_eV": -0.3}, "As 4s": {"electrons_per_atom": 1.8, "centre_eV": -9.27, "lower_mark_eV": -9.4, "upper_mark_eV": -9.0}, "As 4p": {"electrons_per_atom": 5.0, "centre_eV": -1.21, "lower_mark_eV": -2.0, "upper_mark_eV": -0.5}}, "shares_within_0.3_eV_of_the_valence_band_top_percent": {"Bi 6p": 34, "Sb 5p": 33, "Sr 4d": 25, "As 4p": 4, "the rest": 3}, "shares_within_0.3_eV_of_the_conduction_band_bottom_percent": {"Sr 4d": 35, "Sb 5s": 9, "Sb 5p": 7, "Bi 6s": 3, "As 4s": 3, "Bi 6p": 2, "As 4p": 1, "the rest": 41}, "shares_of_the_highest_filled_state_percent": {"Sb 5p": 34, "Bi 6p": 33, "Sr 4d": 27, "As 4p": 4, "the rest": 2}, "shares_of_the_lowest_empty_state_percent": {"Sr 4d": 24, "Sb 5s": 12, "Bi 6s": 4, "Sb 5p": 4, "As 4s": 4, "the rest": 52}}, "structure": {"cell": {"a": 8.055, "b": 8.63, "c": 13.895, "beta": 124.68}, "sites": [["Sr", "4e", 0.1277, 0.1787, 0.4353], ["Sr", "4e", 0.2441, 0.6994, 0.4213], ["Sr", "4e", 0.4072, 0.0766, 0.2587], ["Bi", "2a", 0, 0, 0], ["Sb", "4e", 0.2193, 0.0778, 0.745], ["As", "2d", 0.5, 0, 0.5]], "relaxed_in": "r²SCAN+rVV10", "starting_structure": "a calculated one from the Alexandria database"}, "ground_state": {"method": "r²SCAN+rVV10", "program": "our DFT code", "energy_above_hull_meV_per_atom": 70, "magnetic_order": "none"}, "notes_on_the_results": {"notes": ["The rest of the states lies in shells that aren't named, such as most elements' outer s, or in no orbital, as between the atoms. At the conduction-band bottom it is so large that the named shells are a poor description. Most metals' empty p shells aren't projected on, so their neighbours' counts and shares take in part of that weight."]}, "run_times": {"this_property": ["Our DFT code, r²SCAN+rVV10 single point with density of states, 2 runs (20 atoms, 3×3×3 k-mesh, 245-point k-mesh for the density of states): 83 to 94 s each on 16 vCPUs (AMD EPYC).", "Of these, the runs added for the analysis of the shells (methods run: r²SCAN+rVV10) used 25 vCPU-minutes.", "Of these, the runs added for the analysis of the band edges (methods run: r²SCAN+rVV10) used 22 vCPU-minutes.", "A calculation may also rest on runs that weren't added for it."]}}